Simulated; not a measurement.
{"formula": "BaAlGe", "space_group": "P6_3/mmc", "property": "orbital make-up of the electronic states", "method": {"name": "r²SCAN, with Löwdin's projections of the states", "program": "our DFT code", "known_error": "In our tests on 61 crystals, our DFT code and VASP agreed within 0.05 eV on a centre and 1 point on a share nine times in ten, but another choice of orbitals often changes a share by 10 to 60% of itself, and typically moves a centre by 0.1 eV, or by 0.3 for an early metal's d and 0.7 for a metal's p."}, "notes": ["Our DFT code projects the states on free atoms' orbitals, made orthogonal by Löwdin's method, and our own script averages over energy, so counts and shares are approximate.", "A shell's centre is the mean energy of the middle 80% of its filled states, over all its element's atoms, and its marks are the means around their 10% and 90% points. Its count includes its share of the bonds, so a formally empty shell has one too.", "Energies are from the Fermi level, and states are counted down to −17 eV. A shell may have gaps between its marks, so its centre is a mean and needn't be a level. Weight in a distant band can pull a mark far out, and the centre too.", "Densities of states are of both spins, and are converged to about 5%, except beside narrow peaks and in dips. Those at the Fermi level are averaged over about 0.1 eV, so beside a steep edge they take in its tail.", "The rest of the states lies in shells that aren't named, such as most elements' outer s, or in no orbital, as between the atoms. Most metals' empty p shells aren't projected on, so their neighbours' counts and shares take in part of that weight.", "The empty d shell of Ba is projected on for the shares, and not for the counts.", "The d shell of Ba is wide enough to take in part of the neighbours' states, so its weight at the Fermi level can be too high.", "These states are calculated without spin–orbit coupling, which would split Ba 5p."], "values": {"filled_shells": {"Ba 5p": {"electrons_per_atom": 6.0, "centre_eV": -13.84, "lower_mark_eV": -14.1, "upper_mark_eV": -13.3}, "Al 3p": {"electrons_per_atom": 2.5, "centre_eV": -3.09, "lower_mark_eV": -9.8, "upper_mark_eV": -0.3}, "Ge 4s": {"electrons_per_atom": 1.3, "centre_eV": -9.07, "lower_mark_eV": -9.8, "upper_mark_eV": -5.9}, "Ge 4p": {"electrons_per_atom": 3.5, "centre_eV": -2.73, "lower_mark_eV": -5.7, "upper_mark_eV": -1.3}}, "states_at_the_fermi_level_per_eV_per_atom": 0.46, "mean_states_per_eV_per_atom_in_ranges_from_the_fermi_level": {"−1.5 to 0 eV": 0.32, "−0.3 to 0 eV": 0.52, "0 to 0.3 eV": 0.48, "0 to 1.5 eV": 0.47}, "shares_at_the_fermi_level_percent": {"Ba 5d": 56, "Al 3p": 24, "Ge 4p": 12, "Ge 4s": 1, "the rest": 7}, "states_at_the_fermi_level_per_eV_per_atom_of_its_element": {"Ba 5d": 0.77, "Al 3p": 0.33, "Ge 4s": 0.019, "Ge 4p": 0.17}}, "structure": {"cell": {"a": 4.348, "c": 20.846}, "sites": [["Ba", "2a", 0, 0, 0], ["Ba", "2b", 0, 0, 0.25], ["Al", "4f", "1/3", "2/3", 0.1269], ["Ge", "4f", "1/3", "2/3", 0.6229]], "relaxed_in": "r²SCAN", "starting_structure": "a calculated one from the Alexandria database"}, "ground_state": {"method": "r²SCAN", "program": "our DFT code", "energy_above_hull_meV_per_atom": 0, "magnetic_order": "none"}, "notes_on_the_results": {"notes": ["Within 1.5 eV of the Fermi level the density of states, per eV and atom and averaged over about 0.1 eV, is highest (0.69) at +1.30 eV. Within 1.5 eV of the Fermi level it is lowest (0.013) at −1.00 eV."]}, "run_times": {"this_property": ["Our DFT code, r²SCAN single point with density of states, 2 runs (12 atoms, 300 k-points, 1,156-point k-mesh for the density of states): 20 to 21 s each on 16 vCPUs (AMD EPYC).", "Of these, the runs added for the analysis of the shells (methods run: r²SCAN) used 5.6 vCPU-minutes.", "Of these, the runs added for the analysis of the Fermi level (methods run: r²SCAN) used 5.3 vCPU-minutes.", "A calculation may also rest on runs that weren't added for it."]}}